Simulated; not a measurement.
{"material": "amorphous Si₀.₈La₀.₂O₁.₉ on GaN", "family": "amorphous insulators on GaN and silicon carbide", "design": {"channel": "GaN", "host": "Si", "guest": "La", "share": 0.2, "nitrogen": 0}, "what": "one periodic stack of amorphous Si₀.₈La₀.₂O₁.₉ and GaN(0001), with two interfaces", "formula": "Ga120La8H18N120O85Si32", "method": "Quenched from the melt with the learned potential PET-MAD, and partly relaxed in r²SCAN with the channel's inner planes held. The barriers use this stack's line-up, HSE06 edges for the channel, and dielectric-dependent PBE0 edges for the vibrating glass. The channel is two mirrored halves, whose backs are capped with hydrogen and face each other across a gap.", "check_against_measurements": {"summary": "Barriers for holes were compared with 18 photoemission values from three groups, mostly of simple oxides on GaN. A change of insulator within one group's values was 0.63 eV off, against 1.03 eV for predicting no change, but among the metal oxides alone it was hardly better than predicting no change. Barriers for electrons failed the same check (1.6 eV off, no better than no change), and oxynitrides, the interface's own dipole and the other properties are unchecked.", "properties": {"barrier for holes": {"bar": "missed, with an error in a change of 0.63 eV, where 0.5 was allowed and predicting no change gives 1.03", "least_change_taken_as_resolved": "0.65 eV"}}, "failed": {"barrier for electrons": "an error in a change of 1.63 eV, against a bar of 0.50 and 1.60 for predicting no change"}}, "known_limit": "Against 12 measured cases on GaN and SiC, ten of this method's conduction edges were within about 0.8 eV, as often high as low. MgO's was about 3 eV too low, and that of an oxide of Al and Ti 1.5 eV too high. So a change in the barrier for electrons between insulators was no better than predicting none.", "caveats": ["By our own rule, a cell is partly crystallised if its cations' strongest Bragg peak is over half a perfect crystal's. Glassy ones have 0.15 to 0.4 of it, and some lie between.", "The hybrid's gaps of these glasses can miss those of real films by about 2 eV either way. Silica's is 9.9 eV against a measured 8.9 (Afanas'ev and Stesmans, 2000), and MgO's barriers on GaN are 2.3 eV for holes and 0.1 for electrons, against a measured 1.2 and 2.8 (Supardan and colleagues, 2019)."], "against_photoemission": "This very pair wasn't compared. In the check's SiO₂ on GaN, the barrier for holes is within 0.1 eV of the median of 2 series of measurements (whose values span 1.2 eV). This design may miss by another amount.", "quench_ps": 13.8, "partly_crystallised": false, "strongest_bragg_peak_of_the_cations": 0.185, "barriers_ev": {"electrons": 2.94, "holes": 2.078}, "r2scan_gap_at_one_k_point_ev": 1.527, "largest_force_left_ev_angstrom": 0.116, "structure_from_learned_potential": {"lattice_angstrom": [[9.567, 5.524, 0.0], [-9.567, 5.524, 0.0], [0.0, 0.0, 47.689]], "sites_fractional": [["Ga", 0.9982, 0.4983, 0.588], ["Ga", 0.167, 0.826, 0.5887], ["Ga", 0.9984, 1.0, 0.589], ["Ga", 0.1665, 0.3326, 0.5913], ["Ga", 0.3336, 0.6625, 0.5884], ["Ga", 0.3353, 0.1601, 0.5886], ["Ga", 0.4963, 0.4894, 0.5887], ["Ga", 0.6636, 0.8279, 0.5862], ["Ga", 0.4971, 0.995, 0.5848], ["Ga", 0.6667, 0.3291, 0.583], ["Ga", 0.833, 0.6615, 0.5835], ["Ga", 0.8215, 0.153, 0.5895], ["N", 0.1672, 0.6625, 0.5743], ["N", 0.33, 0.9943, 0.5738], ["N", 0.1692, 0.1668, 0.5767], ["N", 0.3336, 0.4946, 0.5753], ["N", 0.4961, 0.8283, 0.5733], ["N", 0.4958, 0.3261, 0.5735], ["N", 0.6639, 0.6587, 0.5754], ["N", 0.8317, 0.9943, 0.574], ["N", 0.6633, 0.1607, 0.573], ["N", 0.836, 0.4999, 0.5722], ["N", 0.0001, 0.8311, 0.5764], ["N", 0.9939, 0.3251, 0.5777], ["Ga", 0.1673, 0.6666, 0.5339], ["Ga", 0.3329, 0.9998, 0.5334], ["Ga", 0.1677, 0.1678, 0.535], ["Ga", 0.333, 0.4991, 0.5344], ["Ga", 0.4986, 0.8321, 0.5331], ["Ga", 0.4983, 0.3322, 0.5332], ["Ga", 0.6651, 0.6652, 0.5335], ["Ga", 0.8335, 1.0, 0.5337], ["Ga", 0.6668, 0.1653, 0.5327], ["Ga", 0.8347, 0.5002, 0.5321], ["Ga", 0.0015, 0.8346, 0.534], ["Ga", 0.9994, 0.3318, 0.5352], ["N", 0.0, 0.5, 0.5205], ["N", 0.1667, 0.8333, 0.5205], ["N", 0.0, 0.0, 0.5205], ["N", 0.1667, 0.3333, 0.5205], ["N", 0.3333, 0.6667, 0.5205], ["N", 0.3333, 0.1667, 0.5205], ["N", 0.5, 0.5, 0.5205], ["N", 0.6667, 0.8333, 0.5205], ["N", 0.5, 0.0, 0.5205], ["N", 0.6667, 0.3333, 0.5205], ["N", 0.8333, 0.6667, 0.5205], ["N", 0.8333, 0.1667, 0.5205], ["Ga", 0.0, 0.5, 0.4794], ["Ga", 0.1667, 0.8333, 0.4794], ["Ga", 0.0, 0.0, 0.4794], ["Ga", 0.1667, 0.3333, 0.4794], ["Ga", 0.3333, 0.6667, 0.4794], ["Ga", 0.3333, 0.1667, 0.4794], ["Ga", 0.5, 0.5, 0.4794], ["Ga", 0.6667, 0.8333, 0.4794], ["Ga", 0.5, 0.0, 0.4794], ["Ga", 0.6667, 0.3333, 0.4794], ["Ga", 0.8333, 0.6667, 0.4794], ["Ga", 0.8333, 0.1667, 0.4794], ["N", 0.1667, 0.6667, 0.466], ["N", 0.3333, 1.0, 0.466], ["N", 0.1667, 0.1667, 0.466], ["N", 0.3333, 0.5, 0.466], ["N", 0.5, 0.8333, 0.466], ["N", 0.5, 0.3333, 0.466], ["N", 0.6667, 0.6667, 0.466], ["N", 0.8333, 1.0, 0.466], ["N", 0.6667, 0.1667, 0.466], ["N", 0.8333, 0.5, 0.466], ["N", 0.0, 0.8333, 0.466], ["N", 1.0, 0.3333, 0.466], ["Ga", 0.1667, 0.6667, 0.425], ["Ga", 0.3333, 1.0, 0.425], ["Ga", 0.1667, 0.1667, 0.425], ["Ga", 0.3333, 0.5, 0.425], ["Ga", 0.5, 0.8333, 0.425], ["Ga", 0.5, 0.3333, 0.425], ["Ga", 0.6667, 0.6667, 0.425], ["Ga", 0.8333, 1.0, 0.425], ["Ga", 0.6667, 0.1667, 0.425], ["Ga", 0.8333, 0.5, 0.425], ["Ga", 0.0, 0.8333, 0.425], ["Ga", 1.0, 0.3333, 0.425], ["N", 0.0, 0.5, 0.4115], ["N", 0.1667, 0.8333, 0.4115], ["N", 0.0, 0.0, 0.4115], ["N", 0.1667, 0.3333, 0.4115], ["N", 0.3333, 0.6667, 0.4115], ["N", 0.3333, 0.1667, 0.4115], ["N", 0.5, 0.5, 0.4115], ["N", 0.6667, 0.8333, 0.4115], ["N", 0.5, 0.0, 0.4115], ["N", 0.6667, 0.3333, 0.4115], ["N", 0.8333, 0.6667, 0.4115], ["N", 0.8333, 0.1667, 0.4115], ["Ga", 0.0, 0.5, 0.3705], ["Ga", 0.1667, 0.8333, 0.3705], ["Ga", 0.0, 0.0, 0.3705], ["Ga", 0.1667, 0.3333, 0.3705], ["Ga", 0.3333, 0.6667, 0.3705], ["Ga", 0.3333, 0.1667, 0.3705], ["Ga", 0.5, 0.5, 0.3705], ["Ga", 0.6667, 0.8333, 0.3705], ["Ga", 0.5, 0.0, 0.3705], ["Ga", 0.6667, 0.3333, 0.3705], ["Ga", 0.8333, 0.6667, 0.3705], ["Ga", 0.8333, 0.1667, 0.3705], ["N", 0.1667, 0.6667, 0.3571], ["N", 0.3333, 1.0, 0.3571], ["N", 0.1667, 0.1667, 0.3571], ["N", 0.3333, 0.5, 0.3571], ["N", 0.5, 0.8333, 0.3571], ["N", 0.5, 0.3333, 0.3571], ["N", 0.6667, 0.6667, 0.3571], ["N", 0.8333, 1.0, 0.3571], ["N", 0.6667, 0.1667, 0.3571], ["N", 0.8333, 0.5, 0.3571], ["N", 0.0, 0.8333, 0.3571], ["N", 1.0, 0.3333, 0.3571], ["H", 0.3333, 1.0, 0.3357], ["H", 0.1667, 0.1667, 0.3357], ["H", 0.3333, 0.5, 0.3357], ["H", 0.5, 0.8333, 0.3357], ["H", 0.6667, 0.6667, 0.3357], ["H", 0.6667, 0.1667, 0.3357], ["H", 0.8333, 0.5, 0.3357], ["H", 0.0, 0.8333, 0.3357], ["H", 1.0, 0.3333, 0.3357], ["Ga", 0.9997, 0.4996, 0.0007], ["Ga", 0.163, 0.8347, 0.0014], ["Ga", 0.9955, 0.0003, 0.0009], ["Ga", 0.1671, 0.3373, 0.9988], ["Ga", 0.3326, 0.6693, 0.0014], ["Ga", 0.3298, 0.1647, 0.9994], ["Ga", 0.5007, 0.5018, 0.0], ["Ga", 0.6672, 0.8345, 0.0006], ["Ga", 0.4958, 0.9962, 0.9996], ["Ga", 0.6731, 0.3338, 0.9998], ["Ga", 0.8308, 0.6662, 0.9997], ["Ga", 0.8332, 0.1671, 0.9981], ["N", 0.1649, 0.6674, 0.0133], ["N", 0.3326, 0.0013, 0.0139], ["N", 0.1663, 0.1711, 0.0131], ["N", 0.3345, 0.5029, 0.0133], ["N", 0.4984, 0.8322, 0.0138], ["N", 0.5009, 0.3316, 0.0117], ["N", 0.6653, 0.6673, 0.014], ["N", 0.8319, 0.003, 0.0135], ["N", 0.6634, 0.1616, 0.0128], ["N", 0.8366, 0.5031, 0.014], ["N", 0.9946, 0.832, 0.0143], ["N", 0.0004, 0.334, 0.0135], ["Ga", 0.166, 0.6665, 0.0546], ["Ga", 0.3338, 0.0007, 0.0545], ["Ga", 0.1669, 0.1677, 0.0541], ["Ga", 0.3336, 0.5001, 0.0543], ["Ga", 0.5001, 0.8335, 0.0546], ["Ga", 0.5003, 0.3327, 0.0537], ["Ga", 0.6668, 0.6669, 0.0544], ["Ga", 0.8334, 0.001, 0.0543], ["Ga", 0.6666, 0.1657, 0.0538], ["Ga", 0.834, 0.5008, 0.0545], ["Ga", 0.9987, 0.8327, 0.0546], ["Ga", 0.0, 0.3329, 0.0541], ["N", 0.0, 0.5, 0.0679], ["N", 0.1667, 0.8333, 0.0679], ["N", 0.0, 0.0, 0.0679], ["N", 0.1667, 0.3333, 0.0679], ["N", 0.3333, 0.6667, 0.0679], ["N", 0.3333, 0.1667, 0.0679], ["N", 0.5, 0.5, 0.0679], ["N", 0.6667, 0.8333, 0.0679], ["N", 0.5, 0.0, 0.0679], ["N", 0.6667, 0.3333, 0.0679], ["N", 0.8333, 0.6667, 0.0679], ["N", 0.8333, 0.1667, 0.0679], ["Ga", 0.0, 0.5, 0.1089], ["Ga", 0.1667, 0.8333, 0.1089], ["Ga", 0.0, 0.0, 0.1089], ["Ga", 0.1667, 0.3333, 0.1089], ["Ga", 0.3333, 0.6667, 0.1089], ["Ga", 0.3333, 0.1667, 0.1089], ["Ga", 0.5, 0.5, 0.1089], ["Ga", 0.6667, 0.8333, 0.1089], ["Ga", 0.5, 0.0, 0.1089], ["Ga", 0.6667, 0.3333, 0.1089], ["Ga", 0.8333, 0.6667, 0.1089], ["Ga", 0.8333, 0.1667, 0.1089], ["N", 0.1667, 0.6667, 0.1223], ["N", 0.3333, 1.0, 0.1223], ["N", 0.1667, 0.1667, 0.1223], ["N", 0.3333, 0.5, 0.1223], ["N", 0.5, 0.8333, 0.1223], ["N", 0.5, 0.3333, 0.1223], ["N", 0.6667, 0.6667, 0.1223], ["N", 0.8333, 1.0, 0.1223], ["N", 0.6667, 0.1667, 0.1223], ["N", 0.8333, 0.5, 0.1223], ["N", 0.0, 0.8333, 0.1223], ["N", 1.0, 0.3333, 0.1223], ["Ga", 0.1667, 0.6667, 0.1634], ["Ga", 0.3333, 1.0, 0.1634], ["Ga", 0.1667, 0.1667, 0.1634], ["Ga", 0.3333, 0.5, 0.1634], ["Ga", 0.5, 0.8333, 0.1634], ["Ga", 0.5, 0.3333, 0.1634], ["Ga", 0.6667, 0.6667, 0.1634], ["Ga", 0.8333, 1.0, 0.1634], ["Ga", 0.6667, 0.1667, 0.1634], ["Ga", 0.8333, 0.5, 0.1634], ["Ga", 0.0, 0.8333, 0.1634], ["Ga", 1.0, 0.3333, 0.1634], ["N", 0.0, 0.5, 0.1768], ["N", 0.1667, 0.8333, 0.1768], ["N", 0.0, 0.0, 0.1768], ["N", 0.1667, 0.3333, 0.1768], ["N", 0.3333, 0.6667, 0.1768], ["N", 0.3333, 0.1667, 0.1768], ["N", 0.5, 0.5, 0.1768], ["N", 0.6667, 0.8333, 0.1768], ["N", 0.5, 0.0, 0.1768], ["N", 0.6667, 0.3333, 0.1768], ["N", 0.8333, 0.6667, 0.1768], ["N", 0.8333, 0.1667, 0.1768], ["Ga", 0.0, 0.5, 0.2178], ["Ga", 0.1667, 0.8333, 0.2178], ["Ga", 0.0, 0.0, 0.2178], ["Ga", 0.1667, 0.3333, 0.2178], ["Ga", 0.3333, 0.6667, 0.2178], ["Ga", 0.3333, 0.1667, 0.2178], ["Ga", 0.5, 0.5, 0.2178], ["Ga", 0.6667, 0.8333, 0.2178], ["Ga", 0.5, 0.0, 0.2178], ["Ga", 0.6667, 0.3333, 0.2178], ["Ga", 0.8333, 0.6667, 0.2178], ["Ga", 0.8333, 0.1667, 0.2178], ["N", 0.1667, 0.6667, 0.2313], ["N", 0.3333, 1.0, 0.2313], ["N", 0.1667, 0.1667, 0.2313], ["N", 0.3333, 0.5, 0.2313], ["N", 0.5, 0.8333, 0.2313], ["N", 0.5, 0.3333, 0.2313], ["N", 0.6667, 0.6667, 0.2313], ["N", 0.8333, 1.0, 0.2313], ["N", 0.6667, 0.1667, 0.2313], ["N", 0.8333, 0.5, 0.2313], ["N", 0.0, 0.8333, 0.2313], ["N", 1.0, 0.3333, 0.2313], ["H", 0.3333, 1.0, 0.2527], ["H", 0.1667, 0.1667, 0.2527], ["H", 0.3333, 0.5, 0.2527], ["H", 0.5, 0.8333, 0.2527], ["H", 0.6667, 0.6667, 0.2527], ["H", 0.6667, 0.1667, 0.2527], ["H", 0.8333, 0.5, 0.2527], ["H", 0.0, 0.8333, 0.2527], ["H", 1.0, 0.3333, 0.2527], ["Si", 0.0066, 0.5515, 0.6568], ["O", 0.9358, 0.3, 0.7305], ["O", 0.5728, 0.7561, 0.8055], ["O", 0.3293, 0.129, 0.7166], ["Si", 0.616, 0.9446, 0.6364], ["O", 0.9603, 0.5107, 0.8203], ["O", 0.4392, 0.9551, 0.7216], ["O", 0.8589, 0.2028, 0.9605], ["O", 0.3024, 0.0181, 0.8254], ["O", 0.462, 0.9557, 0.9619], ["O", 0.8508, 0.3567, 0.9151], ["La", 0.3444, 0.2805, 0.6688], ["O", 0.0658, 0.7843, 0.8246], ["O", 0.7332, 0.3506, 0.964], ["Si", 0.3906, 0.8284, 0.9409], ["O", 0.2051, 0.5245, 0.9138], ["La", 0.4189, 0.6078, 0.7159], ["O", 0.992, 0.0275, 0.6258], ["Si", 0.9814, 0.0239, 0.6593], ["O", 0.1533, 0.8545, 0.9637], ["O", 0.1902, 0.366, 0.6299], ["O", 0.4834, 0.3734, 0.8752], ["O", 0.8293, 0.6245, 0.7996], ["La", 0.9311, 0.0167, 0.8072], ["O", 0.9937, 0.752, 0.757], ["Si", 0.264, 0.9642, 0.9021], ["O", 0.5264, 0.8208, 0.7542], ["O", 0.1992, 0.8568, 0.6263], ["O", 0.4984, 0.4422, 0.7133], ["O", 0.1344, 0.9737, 0.9182], ["Si", 0.6489, 0.4459, 0.6376], ["O", 0.6057, 0.3529, 0.6669], ["Si", 0.9294, 0.377, 0.8026], ["O", 0.2113, 0.4349, 0.7352], ["Si", 0.796, 0.1516, 0.8428], ["Si", 0.0705, 0.4373, 0.7445], ["O", 0.3501, 0.5022, 0.6717], ["O", 0.3273, 0.6441, 0.6262], ["O", 0.0214, 0.1233, 0.7456], ["Si", 0.6308, 0.7137, 0.8343], ["O", 0.7004, 0.36, 0.6197], ["O", 0.8708, 0.4164, 0.6698], ["O", 0.8536, 0.0559, 0.8547], ["Si", 0.6584, 0.5714, 0.9439], ["O", 0.276, 0.8131, 0.7622], ["O", 0.1725, 0.8468, 0.7159], ["Si", 0.6636, 0.4948, 0.7184], ["O", 0.5343, 0.0512, 0.7726], ["O", 0.8525, 0.6087, 0.8575], ["O", 0.8964, 0.8584, 0.6687], ["Si", 0.7222, 0.3246, 0.684], ["O", 0.8014, 0.8101, 0.8318], ["La", 0.721, 0.3981, 0.8833], ["O", 0.2959, 0.6741, 0.9598], ["O", 0.6853, 0.0558, 0.8169], ["Si", 0.6602, 0.8314, 0.9302], ["O", 0.0094, 0.9959, 0.9629], ["Si", 0.1283, 0.7486, 0.7437], ["Si", 0.7474, 0.0586, 0.6855], ["Si", 0.4301, 0.4186, 0.8477], ["O", 0.9351, 0.2579, 0.8216], ["O", 0.3635, 0.2859, 0.8253], ["O", 0.996, 0.6825, 0.67], ["O", 0.1999, 0.3905, 0.961], ["Si", 0.1754, 0.5088, 0.9463], ["O", 0.4949, 0.5821, 0.7588], ["Si", 0.2175, 0.8652, 0.8409], ["O", 0.9992, 0.5527, 0.6235], ["O", 0.7959, 0.0915, 0.7691], ["O", 0.0465, 0.4183, 0.7781], ["O", 0.7023, 0.3714, 0.7146], ["Si", 0.9226, 0.6342, 0.8274], ["O", 0.77, 0.6116, 0.641], ["Si", 0.8529, 0.3356, 0.9477], ["O", 0.1829, 0.8951, 0.8729], ["Si", 0.4434, 0.9107, 0.7542], ["O", 0.6617, 0.687, 0.9214], ["O", 0.7618, 0.7852, 0.7685], ["O", 0.4738, 0.9621, 0.6268], ["O", 0.7517, 0.6221, 0.6957], ["O", 0.6237, 0.4399, 0.9237], ["O", 0.3625, 0.1327, 0.6272], ["La", 0.3499, 0.6653, 0.876], ["O", 0.2938, 0.7771, 0.8423], ["La", 0.3846, 0.3092, 0.9205], ["O", 0.2992, 0.8469, 0.9158], ["O", 0.6167, 0.9233, 0.6703], ["La", 0.2589, 0.2395, 0.7506], ["O", 0.7342, 0.2327, 0.8581], ["O", 0.4997, 0.8029, 0.9216], ["O", 0.8899, 0.0957, 0.6695], ["Si", 0.8582, 0.6991, 0.6696], ["O", 0.0854, 0.5877, 0.7353], ["O", 0.6201, 0.8142, 0.623], ["Si", 0.5881, 0.7307, 0.7731], ["O", 0.7387, 0.0897, 0.6239], ["O", 0.5667, 0.5448, 0.8311], ["La", 0.8912, 0.8991, 0.8796], ["Si", 0.8871, 0.1381, 0.7398], ["O", 0.0191, 0.4815, 0.9593], ["O", 0.7788, 0.9475, 0.9109], ["Si", 0.6881, 0.1251, 0.7871], ["Si", 0.2526, 0.5146, 0.6474], ["O", 0.3922, 0.1194, 0.902], ["O", 0.6909, 0.168, 0.6835], ["O", 0.7701, 0.2955, 0.7884], ["O", 0.5091, 0.445, 0.6266], ["O", 0.0993, 0.0697, 0.8408], ["Si", 0.3386, 0.9819, 0.6392], ["O", 0.6674, 0.8487, 0.9632], ["O", 0.2883, 0.1357, 0.9605], ["O", 0.1314, 0.1087, 0.6738], ["O", 0.5829, 0.7529, 0.8625], ["O", 0.7281, 0.5531, 0.7488], ["Si", 0.3201, 0.985, 0.707], ["Si", 0.1416, 0.986, 0.9526], ["O", 0.3201, 0.4672, 0.8555], ["O", 0.7702, 0.032, 0.7177], ["O", 0.7987, 0.6413, 0.962], ["O", 0.5097, 0.5044, 0.9613], ["Si", 0.8309, 0.6793, 0.7687], ["Si", 0.241, 0.1245, 0.8225], ["O", 0.1417, 0.5403, 0.6663], ["O", 0.3468, 0.9921, 0.673], ["O", 0.1815, 0.1139, 0.7899]]}, "structure_after_r2scan": {"lattice_angstrom": [[9.567, 5.524, 0.0], [-9.567, 5.524, 0.0], [0.0, 0.0, 47.689]], "sites_fractional": [["Ga", 0.9984, 0.5009, 0.5884], ["Ga", 0.1683, 0.8281, 0.5893], ["Ga", 0.9987, 0.0021, 0.5894], ["Ga", 0.1662, 0.3344, 0.5917], ["Ga", 0.334, 0.6636, 0.5889], ["Ga", 0.3359, 0.1622, 0.5888], ["Ga", 0.4966, 0.491, 0.589], ["Ga", 0.664, 0.83, 0.5872], ["Ga", 0.4977, 0.9965, 0.5853], ["Ga", 0.6675, 0.3309, 0.5837], ["Ga", 0.8342, 0.663, 0.5844], ["Ga", 0.8235, 0.1561, 0.5898], ["N", 0.1681, 0.6644, 0.5747], ["N", 0.3312, 0.9963, 0.574], ["N", 0.1697, 0.1686, 0.5768], ["N", 0.334, 0.4961, 0.5755], ["N", 0.4965, 0.8297, 0.5737], ["N", 0.4968, 0.3281, 0.5737], ["N", 0.6647, 0.661, 0.5759], ["N", 0.8319, 0.9961, 0.5743], ["N", 0.6638, 0.1623, 0.5733], ["N", 0.8362, 0.5013, 0.5723], ["N", 0.0012, 0.8332, 0.5767], ["N", 0.9946, 0.3279, 0.5777], ["Ga", 0.1675, 0.6668, 0.5342], ["Ga", 0.3331, 1.0, 0.5335], ["Ga", 0.1678, 0.1681, 0.5351], ["Ga", 0.333, 0.4993, 0.5346], ["Ga", 0.4987, 0.8323, 0.5334], ["Ga", 0.4984, 0.3324, 0.5334], ["Ga", 0.6654, 0.6656, 0.5338], ["Ga", 0.8334, 0.0001, 0.534], ["Ga", 0.6667, 0.1656, 0.533], ["Ga", 0.8347, 0.5004, 0.5323], ["Ga", 0.0015, 0.8347, 0.5342], ["Ga", 0.9994, 0.3323, 0.5352], ["N", 0.0, 0.5, 0.5205], ["N", 0.1667, 0.8333, 0.5205], ["N", 0.0, 0.0, 0.5205], ["N", 0.1667, 0.3333, 0.5205], ["N", 0.3333, 0.6667, 0.5205], ["N", 0.3333, 0.1667, 0.5205], ["N", 0.5, 0.5, 0.5205], ["N", 0.6667, 0.8333, 0.5205], ["N", 0.5, 0.0, 0.5205], ["N", 0.6667, 0.3333, 0.5205], ["N", 0.8333, 0.6667, 0.5205], ["N", 0.8333, 0.1667, 0.5205], ["Ga", 0.0, 0.5, 0.4794], ["Ga", 0.1667, 0.8333, 0.4794], ["Ga", 0.0, 0.0, 0.4794], ["Ga", 0.1667, 0.3333, 0.4794], ["Ga", 0.3333, 0.6667, 0.4794], ["Ga", 0.3333, 0.1667, 0.4794], ["Ga", 0.5, 0.5, 0.4794], ["Ga", 0.6667, 0.8333, 0.4794], ["Ga", 0.5, 0.0, 0.4794], ["Ga", 0.6667, 0.3333, 0.4794], ["Ga", 0.8333, 0.6667, 0.4794], ["Ga", 0.8333, 0.1667, 0.4794], ["N", 0.1667, 0.6667, 0.466], ["N", 0.3333, 1.0, 0.466], ["N", 0.1667, 0.1667, 0.466], ["N", 0.3333, 0.5, 0.466], ["N", 0.5, 0.8333, 0.466], ["N", 0.5, 0.3333, 0.466], ["N", 0.6667, 0.6667, 0.466], ["N", 0.8333, 1.0, 0.466], ["N", 0.6667, 0.1667, 0.466], ["N", 0.8333, 0.5, 0.466], ["N", 0.0, 0.8333, 0.466], ["N", 1.0, 0.3333, 0.466], ["Ga", 0.1667, 0.6667, 0.425], ["Ga", 0.3333, 1.0, 0.425], ["Ga", 0.1667, 0.1667, 0.425], ["Ga", 0.3333, 0.5, 0.425], ["Ga", 0.5, 0.8333, 0.425], ["Ga", 0.5, 0.3333, 0.425], ["Ga", 0.6667, 0.6667, 0.425], ["Ga", 0.8333, 1.0, 0.425], ["Ga", 0.6667, 0.1667, 0.425], ["Ga", 0.8333, 0.5, 0.425], ["Ga", 0.0, 0.8333, 0.425], ["Ga", 1.0, 0.3333, 0.425], ["N", 0.0, 0.5, 0.4115], ["N", 0.1667, 0.8333, 0.4115], ["N", 0.0, 0.0, 0.4115], ["N", 0.1667, 0.3333, 0.4115], ["N", 0.3333, 0.6667, 0.4115], ["N", 0.3333, 0.1667, 0.4115], ["N", 0.5, 0.5, 0.4115], ["N", 0.6667, 0.8333, 0.4115], ["N", 0.5, 0.0, 0.4115], ["N", 0.6667, 0.3333, 0.4115], ["N", 0.8333, 0.6667, 0.4115], ["N", 0.8333, 0.1667, 0.4115], ["Ga", 0.0, 0.5, 0.3705], ["Ga", 0.1667, 0.8333, 0.3705], ["Ga", 0.0, 0.0, 0.3705], ["Ga", 0.1667, 0.3333, 0.3705], ["Ga", 0.3333, 0.6667, 0.3705], ["Ga", 0.3333, 0.1667, 0.3705], ["Ga", 0.5, 0.5, 0.3705], ["Ga", 0.6667, 0.8333, 0.3705], ["Ga", 0.5, 0.0, 0.3705], ["Ga", 0.6667, 0.3333, 0.3705], ["Ga", 0.8333, 0.6667, 0.3705], ["Ga", 0.8333, 0.1667, 0.3705], ["N", 0.1667, 0.6667, 0.3571], ["N", 0.3333, 1.0, 0.3571], ["N", 0.1667, 0.1667, 0.3571], ["N", 0.3333, 0.5, 0.3571], ["N", 0.5, 0.8333, 0.3571], ["N", 0.5, 0.3333, 0.3571], ["N", 0.6667, 0.6667, 0.3571], ["N", 0.8333, 1.0, 0.3571], ["N", 0.6667, 0.1667, 0.3571], ["N", 0.8333, 0.5, 0.3571], ["N", 0.0, 0.8333, 0.3571], ["N", 1.0, 0.3333, 0.3571], ["H", 0.3333, 1.0, 0.3357], ["H", 0.1667, 0.1667, 0.3357], ["H", 0.3333, 0.5, 0.3357], ["H", 0.5, 0.8333, 0.3357], ["H", 0.6667, 0.6667, 0.3357], ["H", 0.6667, 0.1667, 0.3357], ["H", 0.8333, 0.5, 0.3357], ["H", 0.0, 0.8333, 0.3357], ["H", 1.0, 0.3333, 0.3357], ["Ga", 0.0015, 0.5018, 0.0015], ["Ga", 0.1647, 0.8372, 0.0015], ["Ga", 0.9977, 0.0019, 0.0008], ["Ga", 0.1685, 0.3395, 0.9989], ["Ga", 0.3342, 0.6709, 0.0017], ["Ga", 0.3312, 0.167, 0.9984], ["Ga", 0.5032, 0.503, 0.9991], ["Ga", 0.6685, 0.8362, 0.0012], ["Ga", 0.4969, 0.9982, 0.9997], ["Ga", 0.674, 0.3346, 0.9997], ["Ga", 0.8328, 0.6682, 0.9998], ["Ga", 0.835, 0.1685, 0.9991], ["N", 0.1669, 0.6698, 0.0137], ["N", 0.3342, 0.0042, 0.0138], ["N", 0.1684, 0.1733, 0.0129], ["N", 0.3378, 0.5049, 0.0131], ["N", 0.4996, 0.8341, 0.014], ["N", 0.5021, 0.333, 0.0114], ["N", 0.6665, 0.6682, 0.0138], ["N", 0.8341, 0.0041, 0.0138], ["N", 0.6649, 0.1632, 0.013], ["N", 0.8371, 0.504, 0.0141], ["N", 0.9962, 0.8336, 0.0144], ["N", 0.0025, 0.3362, 0.014], ["Ga", 0.1663, 0.6671, 0.0547], ["Ga", 0.3341, 0.0014, 0.0543], ["Ga", 0.1673, 0.168, 0.0538], ["Ga", 0.3341, 0.5003, 0.0541], ["Ga", 0.5002, 0.8338, 0.0546], ["Ga", 0.5001, 0.3327, 0.0533], ["Ga", 0.6667, 0.6667, 0.0543], ["Ga", 0.8339, 0.0012, 0.0544], ["Ga", 0.6665, 0.1659, 0.0539], ["Ga", 0.8339, 0.5009, 0.0545], ["Ga", 0.9987, 0.8329, 0.0546], ["Ga", 0.0005, 0.3331, 0.0544], ["N", 0.0, 0.5, 0.0679], ["N", 0.1667, 0.8333, 0.0679], ["N", 0.0, 0.0, 0.0679], ["N", 0.1667, 0.3333, 0.0679], ["N", 0.3333, 0.6667, 0.0679], ["N", 0.3333, 0.1667, 0.0679], ["N", 0.5, 0.5, 0.0679], ["N", 0.6667, 0.8333, 0.0679], ["N", 0.5, 0.0, 0.0679], ["N", 0.6667, 0.3333, 0.0679], ["N", 0.8333, 0.6667, 0.0679], ["N", 0.8333, 0.1667, 0.0679], ["Ga", 0.0, 0.5, 0.1089], ["Ga", 0.1667, 0.8333, 0.1089], ["Ga", 0.0, 0.0, 0.1089], ["Ga", 0.1667, 0.3333, 0.1089], ["Ga", 0.3333, 0.6667, 0.1089], ["Ga", 0.3333, 0.1667, 0.1089], ["Ga", 0.5, 0.5, 0.1089], ["Ga", 0.6667, 0.8333, 0.1089], ["Ga", 0.5, 0.0, 0.1089], ["Ga", 0.6667, 0.3333, 0.1089], ["Ga", 0.8333, 0.6667, 0.1089], ["Ga", 0.8333, 0.1667, 0.1089], ["N", 0.1667, 0.6667, 0.1223], ["N", 0.3333, 1.0, 0.1223], ["N", 0.1667, 0.1667, 0.1223], ["N", 0.3333, 0.5, 0.1223], ["N", 0.5, 0.8333, 0.1223], ["N", 0.5, 0.3333, 0.1223], ["N", 0.6667, 0.6667, 0.1223], ["N", 0.8333, 1.0, 0.1223], ["N", 0.6667, 0.1667, 0.1223], ["N", 0.8333, 0.5, 0.1223], ["N", 0.0, 0.8333, 0.1223], ["N", 1.0, 0.3333, 0.1223], ["Ga", 0.1667, 0.6667, 0.1634], ["Ga", 0.3333, 1.0, 0.1634], ["Ga", 0.1667, 0.1667, 0.1634], ["Ga", 0.3333, 0.5, 0.1634], ["Ga", 0.5, 0.8333, 0.1634], ["Ga", 0.5, 0.3333, 0.1634], ["Ga", 0.6667, 0.6667, 0.1634], ["Ga", 0.8333, 1.0, 0.1634], ["Ga", 0.6667, 0.1667, 0.1634], ["Ga", 0.8333, 0.5, 0.1634], ["Ga", 0.0, 0.8333, 0.1634], ["Ga", 1.0, 0.3333, 0.1634], ["N", 0.0, 0.5, 0.1768], ["N", 0.1667, 0.8333, 0.1768], ["N", 0.0, 0.0, 0.1768], ["N", 0.1667, 0.3333, 0.1768], ["N", 0.3333, 0.6667, 0.1768], ["N", 0.3333, 0.1667, 0.1768], ["N", 0.5, 0.5, 0.1768], ["N", 0.6667, 0.8333, 0.1768], ["N", 0.5, 0.0, 0.1768], ["N", 0.6667, 0.3333, 0.1768], ["N", 0.8333, 0.6667, 0.1768], ["N", 0.8333, 0.1667, 0.1768], ["Ga", 0.0, 0.5, 0.2178], ["Ga", 0.1667, 0.8333, 0.2178], ["Ga", 0.0, 0.0, 0.2178], ["Ga", 0.1667, 0.3333, 0.2178], ["Ga", 0.3333, 0.6667, 0.2178], ["Ga", 0.3333, 0.1667, 0.2178], ["Ga", 0.5, 0.5, 0.2178], ["Ga", 0.6667, 0.8333, 0.2178], ["Ga", 0.5, 0.0, 0.2178], ["Ga", 0.6667, 0.3333, 0.2178], ["Ga", 0.8333, 0.6667, 0.2178], ["Ga", 0.8333, 0.1667, 0.2178], ["N", 0.1667, 0.6667, 0.2313], ["N", 0.3333, 1.0, 0.2313], ["N", 0.1667, 0.1667, 0.2313], ["N", 0.3333, 0.5, 0.2313], ["N", 0.5, 0.8333, 0.2313], ["N", 0.5, 0.3333, 0.2313], ["N", 0.6667, 0.6667, 0.2313], ["N", 0.8333, 1.0, 0.2313], ["N", 0.6667, 0.1667, 0.2313], ["N", 0.8333, 0.5, 0.2313], ["N", 0.0, 0.8333, 0.2313], ["N", 1.0, 0.3333, 0.2313], ["H", 0.3333, 1.0, 0.2527], ["H", 0.1667, 0.1667, 0.2527], ["H", 0.3333, 0.5, 0.2527], ["H", 0.5, 0.8333, 0.2527], ["H", 0.6667, 0.6667, 0.2527], ["H", 0.6667, 0.1667, 0.2527], ["H", 0.8333, 0.5, 0.2527], ["H", 0.0, 0.8333, 0.2527], ["H", 1.0, 0.3333, 0.2527], ["Si", 0.0076, 0.5628, 0.657], ["O", 0.9287, 0.3145, 0.7339], ["O", 0.5576, 0.7547, 0.8058], ["O", 0.3314, 0.1452, 0.7162], ["Si", 0.623, 0.9574, 0.6372], ["O", 0.9226, 0.501, 0.8276], ["O", 0.4363, 0.9694, 0.7229], ["O", 0.862, 0.2049, 0.9618], ["O", 0.311, 0.018, 0.8268], ["O", 0.4637, 0.9586, 0.9621], ["O", 0.87, 0.3622, 0.9163], ["La", 0.3471, 0.2871, 0.6696], ["O", 0.08, 0.7791, 0.8225], ["O", 0.7321, 0.3495, 0.9636], ["Si", 0.3895, 0.8307, 0.9414], ["O", 0.2025, 0.5359, 0.9144], ["La", 0.4047, 0.6142, 0.7171], ["O", 0.9908, 0.0326, 0.626], ["Si", 0.9829, 0.0313, 0.6595], ["O", 0.1584, 0.8609, 0.964], ["O", 0.1851, 0.3699, 0.6301], ["O", 0.5393, 0.3619, 0.8699], ["O", 0.8344, 0.6364, 0.7993], ["La", 0.9391, 0.0321, 0.8069], ["O", 0.9889, 0.7723, 0.7568], ["Si", 0.2557, 0.9559, 0.9014], ["O", 0.5167, 0.8282, 0.7549], ["O", 0.2045, 0.8614, 0.6269], ["O", 0.4982, 0.4553, 0.7133], ["O", 0.1286, 0.9655, 0.9179], ["Si", 0.6494, 0.4529, 0.6381], ["O", 0.6083, 0.3623, 0.6676], ["Si", 0.9075, 0.3849, 0.8053], ["O", 0.2018, 0.4524, 0.7402], ["Si", 0.7928, 0.1514, 0.8438], ["Si", 0.0594, 0.4558, 0.7476], ["O", 0.3416, 0.5017, 0.6728], ["O", 0.3314, 0.6483, 0.6268], ["O", 0.0179, 0.1428, 0.7512], ["Si", 0.6311, 0.7192, 0.8328], ["O", 0.6996, 0.3657, 0.6203], ["O", 0.874, 0.4322, 0.6716], ["O", 0.8604, 0.0607, 0.8533], ["Si", 0.6686, 0.5777, 0.943], ["O", 0.2673, 0.825, 0.7628], ["O", 0.1704, 0.8636, 0.7161], ["Si", 0.6622, 0.5059, 0.7188], ["O", 0.5216, 0.0544, 0.7751], ["O", 0.8646, 0.6562, 0.8586], ["O", 0.8935, 0.8666, 0.6694], ["Si", 0.7248, 0.3366, 0.6853], ["O", 0.7986, 0.8194, 0.8279], ["La", 0.7718, 0.4263, 0.8826], ["O", 0.2961, 0.6787, 0.9605], ["O", 0.6755, 0.0588, 0.8189], ["Si", 0.6626, 0.8386, 0.9309], ["O", 0.0116, 0.9978, 0.963], ["Si", 0.1218, 0.7645, 0.7439], ["Si", 0.7553, 0.0724, 0.6865], ["Si", 0.4584, 0.4141, 0.8498], ["O", 0.9263, 0.2662, 0.8219], ["O", 0.3635, 0.2879, 0.8273], ["O", 0.0001, 0.6964, 0.6698], ["O", 0.2003, 0.3985, 0.9617], ["Si", 0.1747, 0.5147, 0.9469], ["O", 0.4877, 0.5898, 0.7587], ["Si", 0.225, 0.8616, 0.8412], ["O", 0.996, 0.5591, 0.6236], ["O", 0.7833, 0.1011, 0.7705], ["O", 0.0262, 0.4513, 0.7809], ["O", 0.6983, 0.3798, 0.7158], ["Si", 0.9229, 0.652, 0.8281], ["O", 0.7703, 0.6183, 0.6416], ["Si", 0.8567, 0.337, 0.9488], ["O", 0.1766, 0.8839, 0.8724], ["Si", 0.4348, 0.9194, 0.7552], ["O", 0.6696, 0.6973, 0.9219], ["O", 0.7524, 0.7931, 0.7688], ["O", 0.4789, 0.9721, 0.6277], ["O", 0.7573, 0.6314, 0.6964], ["O", 0.6466, 0.4573, 0.9209], ["O", 0.363, 0.1386, 0.6275], ["La", 0.3618, 0.664, 0.8786], ["O", 0.3028, 0.7745, 0.8445], ["La", 0.4079, 0.3156, 0.9144], ["O", 0.2979, 0.8457, 0.916], ["O", 0.6238, 0.9382, 0.6712], ["La", 0.2604, 0.2531, 0.7521], ["O", 0.7368, 0.2274, 0.8624], ["O", 0.4989, 0.8022, 0.9226], ["O", 0.8969, 0.1081, 0.6703], ["Si", 0.8596, 0.7085, 0.6699], ["O", 0.0759, 0.603, 0.7356], ["O", 0.6261, 0.8261, 0.6242], ["Si", 0.5795, 0.7382, 0.7733], ["O", 0.7457, 0.1023, 0.6248], ["O", 0.5639, 0.5493, 0.8303], ["La", 0.8731, 0.8875, 0.8791], ["Si", 0.883, 0.1533, 0.7427], ["O", 0.0192, 0.486, 0.9607], ["O", 0.7769, 0.9555, 0.9113], ["Si", 0.6753, 0.1293, 0.7895], ["Si", 0.2498, 0.5179, 0.6477], ["O", 0.383, 0.1111, 0.9002], ["O", 0.6989, 0.182, 0.6851], ["O", 0.7489, 0.299, 0.7916], ["O", 0.509, 0.4511, 0.6272], ["O", 0.1039, 0.0672, 0.8395], ["Si", 0.3418, 0.9897, 0.6397], ["O", 0.6693, 0.8537, 0.9639], ["O", 0.2908, 0.141, 0.9593], ["O", 0.1335, 0.1124, 0.6738], ["O", 0.597, 0.7573, 0.863], ["O", 0.7241, 0.5629, 0.7495], ["Si", 0.3196, 0.999, 0.7074], ["Si", 0.1447, 0.9905, 0.9521], ["O", 0.3633, 0.4485, 0.8709], ["O", 0.7795, 0.0469, 0.7188], ["O", 0.8061, 0.6477, 0.962], ["O", 0.5197, 0.5024, 0.9603], ["Si", 0.8268, 0.6924, 0.7689], ["Si", 0.2493, 0.1237, 0.8227], ["O", 0.1423, 0.5503, 0.6661], ["O", 0.3495, 0.0022, 0.6735], ["O", 0.2001, 0.1209, 0.7896]]}, "definitions": "The barrier for holes is the channel's valence edge less the insulator's, and that for electrons is the insulator's conduction edge less the channel's. By our own rule, the glass's valence edge passes over one filled level for every 20 anions, which in oxides usually puts it 0.2 to 0.7 eV under the highest, and with nitrogen can put it further. Its conduction edge passes over up to as many empty levels that are spread over fewer than ten atoms.", "run_times": ["r²SCAN and HSE06 on the channel's crystal (4 atoms): 11 s on 16 vCPUs (Intel Xeon).", "melt, quench and vibrations of the glass with PET-MAD, 6 runs (116 atoms): 2,178 to 2,872 s each on 4 vCPUs (AMD EPYC).", "r²SCAN relaxation of the glass in the DFT code, 6 runs (116 atoms): 149 to 492 s each on 16 vCPUs (AMD EPYC).", "levels of the glass in the DFT code, once with HSE06 and twice with dielectric-dependent PBE0, 6 runs (116 atoms): 288 to 485 s each on 16 vCPUs (AMD EPYC, Intel Xeon).", "melt and quench of the insulator on the channel with PET-MAD, 10 runs (293 atoms): 665 to 2,904 s each on 16 vCPUs (AMD EPYC, Intel Xeon).", "r²SCAN relaxation of the stack in the DFT code, 10 runs (383 atoms): 423 to 1,124 s each on 16 vCPUs (Intel Xeon)."]}